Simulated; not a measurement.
{"material": "amorphous SiO₂", "defect": "I in place of O", "method": "These results are calculated by density functional theory, in the hybrid HSE06 unless a key names another functional. The film is modelled by 6 periodic cells, with no surface, which were chosen from 12 for a low energy, a wide gap and few dangling bonds. First the learned potential PET-MAD-S 1.6 quenched them from the melt at about 80 K/ps, with springs to keep hot anions from pairing. r²SCAN then aged each by keeping whichever of over 100 local disturbances lowered it, and r²SCAN+rVV10 relaxed it to zero stress. Plain r²SCAN then relaxed its atoms once more. Each site is a random O atom of a cell. The film only relaxes about the defect, and isn't melted or annealed with it, so an impurity that was there during growth may be bonded otherwise. Our plane-wave PAW DFT code relaxed each charge at fixed volume and spin, first in r²SCAN (500 eV) from distorted starts and from the neighbouring charges' structures, and then in HSE06 (450 eV) from the best of those, at the k-point (¼, ¼, ¼), with Γ too for the band edges. Spin–orbit coupling and zero-point motion are left out. Charged cells have Kumagai and Oba's correction, and vertical levels that of Gake et al., both in our own code, with the film's dielectric constants from perturbation theory in r²SCAN, at Γ in one to three of its cells.", "known_error": "In our tests, mostly on vacancies, H and main-group guests in oxides and nitrides, a site's thermodynamic level in HSE06 moved by 0.05 eV in VASP at the same structures (root mean square), by 0.2 in a cell four times as large, and by 0.2 with 60% more starts, which moved a mean of six sites by 0.1. Most hardly moved, and a few by 1 eV or more. Those starts moved HSE06's vertical levels by 0.4 eV, and formation energies in both HSE06 and r²SCAN by 0.2, apart from two sites in Si₃N₄. Where we compared them, HSE06's gaps of such cells lay from about 1.5 eV under measured ones (SiO₂ and AlN) to about 1 over (Nb₂O₅), so whether a level near an edge is in a real film's gap isn't settled.", "check_against_measurements": "In HSE06, eleven vertical levels in amorphous oxides were 0.9 eV from measured absorption, photoemission and detrapping energies (root mean square), which misses our bar of 0.6, though an absorption also has the attraction that these leave out. The error in a change was 1.2 eV, against 2.1 for predicting none. HSE06's thermodynamic levels in two silicate glasses failed against redox potentials in melts: under 80% of pairs were in order, and changes were worse than predicting none. A melt compensates each charge and these cells don't, and the errors follow the defect's charge, by about 1 eV for each unit.", "warnings": ["Some of these results are doubtful; see the notes after them."], "definitions": "A level is the Fermi level at which two relaxed charges are equal in energy, whatever barrier lies between them. A vertical level keeps the atoms of its first charge, and has no attraction between electron and hole. Each method's edges are its own highest filled and lowest empty levels of the same cell with nothing added. They can be tail states, and they and the film's own traps can lie on the miscoordinated atoms that a fast quench leaves. U is the level at which a charge gains an electron less that at which it loses one. It is given only at sites where every carrier is on or beside the defect, so its mean needn't be the difference of the mean levels. A carrier counts as spread if under about half of it lies in a sphere of 15 atoms' volume. So small a cell can't hold a shallow, hydrogen-like state. A state with no unpaired electron is spin-restricted. Each method has its own state of each charge, which is the lowest that it found, except that one with a spread carrier has to be 0.7 eV lower to count, and one with a carrier trapped elsewhere 0.5 eV. Charges that weren't tried can be lower, as the film itself can trap further carriers. A bond is any contact within 0.45 Å of the covalent radii's sum that no third atom bridges at over 80°. Formation energies have the Fermi level at the method's own valence edge, and exchange atoms with solid I₂ and O₂ molecules. They leave out what the glass itself gained, where undoing the defect shows a gain. An atom's spin or share is that in its Voronoi cell.", "charges_tried": ["+1", "0", "−1"], "site": "6 of 6", "place_angstrom": [11.34, 9.87, 0.41], "bonds_of_the_O_that_was_there_in_r2scan": "Si at 1.66, Si at 1.67 Å", "the_host_cells_atoms_by_number_of_bonds_in_r2scan": {"O": {"2": 72}, "Si": {"4": 36}}, "structure_before_relaxing_made_from_the_r2scan_host": {"lattice_angstrom": [[11.895, -0.315, -0.535], [-0.315, 11.763, -0.245], [-0.535, -0.245, 11.568]], "positions_angstrom": {"O1": [7.01, 2.31, 7.44], "O2": [3.79, 7.68, 5.48], "O3": [6.27, 6.72, 5.61], "O4": [5.13, 6.77, 0.76], "O5": [3.93, 9.84, 2.13], "O6": [6.2, 2.15, 0.77], "O7": [4.77, 0.91, 2.58], "O8": [8.99, 0.63, 6.83], "O9": [10.83, 5.07, 5.82], "O10": [11.4, 1.51, 8.77], "O11": [4.18, 3.23, 3.4], "O12": [0.66, 2.2, 5.0], "O13": [10.05, 10.08, 6.47], "O14": [0.04, 6.63, 8.41], "O15": [2.13, 10.5, 0.28], "O16": [8.41, 5.44, 6.81], "O17": [2.08, 1.24, 6.97], "O18": [3.14, 10.77, 6.29], "O19": [2.69, 3.73, 0.5], "O20": [10.22, 3.77, 8.01], "O21": [8.09, 3.7, -0.16], "O22": [8.19, 1.07, -0.55], "O23": [7.39, 6.51, 1.95], "O24": [7.14, 1.1, 5.07], "O25": [2.71, 5.65, 10.67], "O26": [1.07, 5.8, 0.58], "O27": [11.13, 7.71, 5.82], "O28": [10.66, 0.18, 4.89], "O29": [2.34, 1.82, 2.39], "O30": [4.39, 5.68, 4.0], "O31": [10.57, 6.44, 10.13], "O32": [2.72, 7.92, 7.86], "O33": [10.15, 0.17, 10.63], "O34": [3.76, 1.35, 0.21], "O35": [8.92, 3.07, 5.81], "O36": [5.31, 3.92, 5.64], "O37": [3.78, 5.61, 7.1], "O38": [8.96, 4.37, 2.26], "O39": [5.44, 11.28, 0.52], "O40": [9.53, -0.34, 1.28], "O41": [0.64, 4.11, 9.96], "O42": [2.88, 8.02, 0.55], "O43": [6.59, 4.36, 3.34], "O44": [10.07, 8.13, 8.19], "O45": [5.7, 10.63, 5.77], "O46": [10.46, 4.79, 0.2], "O47": [4.04, 7.93, 10.1], "O48": [5.84, 2.22, 9.77], "O49": [2.49, 10.02, 9.41], "O50": [0.55, 3.34, 7.46], "O51": [8.44, 6.0, 4.28], "O52": [2.68, 3.6, 5.96], "O53": [6.37, 9.0, 1.28], "O54": [4.45, 3.1, 7.88], "O55": [3.46, 1.0, 4.77], "O56": [0.42, 8.62, 10.13], "O57": [10.0, 2.28, 0.91], "O58": [5.52, 7.82, 3.32], "O59": [1.1, 1.72, 0.12], "O60": [11.25, 7.17, 1.14], "O61": [8.12, 10.59, 4.76], "O62": [6.15, 10.86, 3.13], "O63": [8.51, 7.96, 6.07], "O64": [1.36, 9.08, 2.39], "O65": [5.13, 0.51, 7.88], "O66": [4.7, 9.65, 8.07], "O67": [0.16, 11.23, 9.79], "O68": [-0.16, 0.5, 3.05], "O69": [0.94, 11.39, 4.85], "O70": [10.65, 9.41, 2.6], "O71": [1.41, 6.48, 6.14], "Si72": [6.69, 2.12, 11.11], "Si73": [2.58, 0.16, 5.86], "Si74": [11.22, 7.31, 8.96], "Si75": [-0.22, 8.99, 2.05], "Si76": [2.59, 9.38, 1.37], "Si77": [11.45, 6.03, 0.0], "Si78": [4.05, 4.07, 6.67], "Si79": [5.48, 10.26, 1.8], "Si80": [9.93, 8.48, 6.62], "Si81": [5.12, 0.99, 1.01], "Si82": [1.14, 10.05, 10.3], "Si83": [6.65, 11.24, 4.6], "Si84": [9.39, 3.79, 0.82], "Si85": [8.01, 1.81, 6.27], "Si86": [10.57, 10.74, 1.59], "Si87": [7.88, 6.53, 5.71], "Si88": [9.61, 0.86, 0.18], "Si89": [4.62, 10.83, 6.95], "Si90": [1.51, 4.69, 11.2], "Si91": [9.32, 11.23, 5.64], "Si92": [5.01, 7.03, 4.63], "Si93": [6.11, 7.49, 1.82], "Si94": [2.91, 6.91, 6.63], "Si95": [7.85, 5.31, 2.94], "Si96": [2.47, 2.16, 0.8], "Si97": [-0.25, 3.35, 8.85], "Si98": [0.13, 0.71, 4.62], "Si99": [1.46, 2.62, 6.36], "Si100": [9.59, 4.33, 6.61], "Si101": [5.17, 4.27, 4.07], "Si102": [5.61, 2.02, 8.21], "Si103": [-0.3, 0.79, 10.53], "Si104": [3.52, 8.88, 8.88], "Si105": [3.64, 1.73, 3.36], "Si106": [3.45, 6.96, 11.27], "Si107": [-0.07, 6.61, 6.78], "I108": [11.34, 9.87, 0.41]}}, "gap_in_hse06_ev": 7.48, "gap_in_r2scan_ev": 6.37, "levels": [{"charges": "+1/0", "above_valence_edge_in_hse06_ev": 4.93, "below_conduction_edge_in_hse06_ev": 2.55, "above_valence_edge_in_r2scan_ev": 3.95, "notes_on_hse06": ["Here a carrier lies mainly on the film's atoms beyond the defect's first neighbours at charge 0, in a trap that the film has anyway or that the defect made."]}, {"charges": "0/−1", "above_valence_edge_in_hse06_ev": 5.93, "below_conduction_edge_in_hse06_ev": 1.56, "above_valence_edge_in_r2scan_ev": 5.1, "notes_on_hse06": ["Here a carrier lies mainly on the film's atoms beyond the defect's first neighbours at charge 0, in a trap that the film has anyway or that the defect made."]}], "vertical_levels": [{"from_charge": "−1", "to_charge": "0", "above_valence_edge_in_hse06_ev": 3.41, "below_conduction_edge_in_hse06_ev": 4.08}], "states_in_hse06": [{"charge": "+1", "unpaired_electrons": 0, "lowest_of_the_charges_tried_at_fermi_levels": "below 4.93 eV", "formation_energy_in_r2scan_ev": 2.08, "correction_included_in_hse06_ev": 0.54, "bonds_of_the_added_I": "Si at 2.45 Å", "unpaired_electrons_tried_in_either_method": [0], "starts": {"HSE06": 1, "r²SCAN": 8}, "largest_force_ev_per_angstrom": 0.031, "relaxed_positions_of_atoms_that_moved_over_0.15_angstrom": {"O1": [7.16, 2.15, 7.42], "O2": [3.78, 7.72, 5.63], "O4": [4.71, 6.89, 0.84], "O5": [3.59, 10.13, 1.98], "O6": [6.74, 2.11, 0.82], "O7": [5.01, 1.33, 2.66], "O8": [9.15, 0.5, 6.59], "O9": [10.91, 4.92, 5.75], "O10": [10.95, 1.61, 9.13], "O11": [3.75, 3.33, 3.58], "O12": [0.58, 2.16, 5.47], "O13": [10.07, 9.91, 6.23], "O15": [2.09, 10.73, -0.13], "O16": [8.42, 5.35, 6.65], "O17": [2.36, 1.14, 7.08], "O18": [3.34, 10.69, 6.11], "O19": [2.79, 3.86, 0.46], "O21": [8.32, 3.67, -0.5], "O22": [8.71, 1.07, -0.55], "O23": [7.02, 6.52, 1.91], "O25": [2.37, 5.87, 10.66], "O26": [1.01, 5.72, 0.89], "O27": [11.19, 7.55, 5.72], "O28": [10.58, -0.13, 4.45], "O29": [2.48, 1.71, 2.08], "O30": [4.22, 5.72, 4.13], "O31": [10.89, 6.52, 10.21], "O33": [10.74, 0.25, 11.35], "O34": [4.24, 1.7, 0.16], "O35": [8.99, 2.97, 5.72], "O37": [3.88, 5.61, 7.23], "O38": [8.59, 4.37, 2.06], "O39": [5.49, 11.42, 0.66], "O40": [9.57, 0.17, 1.8], "O41": [0.35, 4.18, 10.22], "O42": [2.49, 8.22, 0.59], "O43": [6.27, 4.33, 3.25], "O44": [10.06, 7.96, 8.05], "O45": [5.93, 10.52, 5.91], "O46": [10.3, 5.14, 0.26], "O47": [3.74, 8.2, 10.25], "O48": [6.08, 1.84, 9.77], "O49": [2.38, 10.22, 9.02], "O50": [0.64, 3.05, 7.92], "O51": [8.24, 5.89, 4.12], "O52": [2.68, 3.58, 6.34], "O53": [6.05, 9.04, 1.31], "O54": [4.72, 3.13, 8.02], "O55": [3.24, 0.9, 4.57], "O56": [0.45, 8.73, 9.79], "O57": [10.19, 2.6, 0.99], "O58": [5.29, 7.88, 3.37], "O59": [1.7, 1.74, -0.46], "O60": [11.32, 7.27, 1.31], "O61": [8.07, 10.48, 4.5], "O62": [5.78, 10.8, 3.26], "O63": [8.54, 7.85, 5.89], "O64": [0.85, 9.77, 1.89], "O67": [-0.1, 11.28, 9.55], "O68": [0.14, 0.62, 3.23], "O69": [0.91, 11.32, 5.18], "O70": [10.46, 9.64, 2.48], "O71": [1.5, 6.35, 6.18], "Si72": [7.05, 2.0, 11.01], "Si75": [-0.65, 9.18, 1.79], "Si76": [2.28, 9.72, 1.12], "Si77": [11.51, 6.16, 0.14], "Si78": [4.14, 4.06, 6.84], "Si79": [5.22, 10.33, 1.82], "Si80": [9.97, 8.3, 6.47], "Si81": [5.45, 1.21, 1.11], "Si82": [1.05, 10.21, 9.93], "Si84": [9.35, 3.97, 0.72], "Si85": [8.08, 1.7, 6.18], "Si86": [10.31, 11.23, 2.5], "Si87": [7.83, 6.44, 5.58], "Si88": [9.95, 1.09, 0.48], "Si90": [1.38, 4.77, 11.32], "Si91": [9.26, 11.01, 5.44], "Si93": [5.78, 7.54, 1.85], "Si95": [7.52, 5.27, 2.82], "Si96": [2.79, 2.26, 0.57], "Si97": [-0.43, 3.35, 9.09], "Si98": [0.32, 0.73, 4.83], "Si99": [1.57, 2.52, 6.75], "Si101": [4.91, 4.28, 4.11], "Si102": [5.77, 1.91, 8.21], "Si106": [3.09, 7.16, 11.33], "Si107": [-0.01, 6.47, 6.74], "I108": [9.64, 9.3, -0.55]}}, {"charge": "0", "unpaired_electrons": 1, "carriers": "some trapped elsewhere in the film", "lowest_of_the_charges_tried_at_fermi_levels": "above 4.93 eV and below 5.93 eV", "formation_energy_in_r2scan_ev": 6.03, "bonds_of_the_added_I": "Si at 2.45 Å", "atoms_with_most_spin": [{"atom": "Si86", "spin": 0.66, "from_the_added_atom_angstrom": 3.6, "bonds": "O at 1.62, O at 1.64, O at 1.66 Å"}], "other_minima": [{"uncorrected_energy_over_this_in_hse06_ev": 1.02, "unpaired_electrons": 1, "carriers": "on or beside the defect"}], "unpaired_electrons_tried_in_either_method": [1], "starts": {"HSE06": 2, "r²SCAN": 17}, "largest_force_ev_per_angstrom": 0.02, "relaxed_positions_of_atoms_that_moved_over_0.15_angstrom": {"O4": [4.88, 6.86, 0.78], "O5": [3.8, 10.14, 1.94], "O6": [6.86, 2.11, 0.72], "O7": [5.16, 1.29, 2.6], "O8": [8.82, 0.45, 7.07], "O10": [11.18, 1.58, 8.91], "O11": [3.83, 3.3, 3.4], "O12": [0.51, 2.21, 5.36], "O13": [9.76, 9.79, 6.91], "O14": [0.18, 6.43, 8.39], "O15": [2.13, 10.65, -0.11], "O16": [8.33, 5.21, 6.69], "O17": [2.28, 1.22, 6.95], "O18": [3.26, 10.78, 6.15], "O19": [2.96, 3.74, 0.41], "O21": [8.4, 3.81, -0.44], "O22": [8.77, 1.24, -0.87], "O23": [7.18, 6.49, 1.9], "O24": [7.29, 1.0, 5.04], "O25": [2.49, 5.81, 10.7], "O26": [1.21, 5.57, 1.0], "O28": [10.86, -0.09, 5.6], "O29": [2.6, 1.56, 2.01], "O30": [4.23, 5.71, 4.01], "O31": [11.14, 6.31, 10.32], "O33": [10.78, 0.3, 11.15], "O34": [4.37, 1.55, 0.1], "O35": [9.11, 2.85, 5.88], "O38": [8.69, 4.31, 2.15], "O39": [5.72, 11.38, 0.65], "O40": [9.45, -0.09, 1.3], "O41": [0.49, 4.1, 10.25], "O42": [2.66, 8.19, 0.61], "O43": [6.32, 4.33, 3.21], "O44": [9.99, 7.55, 8.24], "O45": [5.83, 10.6, 5.87], "O46": [10.5, 5.05, 0.47], "O47": [3.82, 8.11, 10.17], "O48": [6.05, 2.16, 9.73], "O49": [2.43, 10.15, 9.05], "O50": [0.74, 3.28, 7.79], "O51": [8.27, 5.86, 4.18], "O55": [3.47, 0.92, 4.55], "O56": [0.46, 8.65, 9.77], "O57": [10.16, 2.48, 0.97], "O59": [1.83, 1.65, -0.53], "O60": [11.57, 7.24, 1.38], "O61": [8.21, 10.47, 4.89], "O62": [6.08, 10.75, 3.25], "O63": [8.46, 7.73, 6.07], "O64": [1.05, 9.74, 2.0], "O67": [-0.02, 11.21, 9.5], "O68": [-0.66, 0.67, 3.59], "O70": [10.49, 9.58, 2.41], "Si72": [7.11, 2.15, 10.9], "Si74": [11.38, 7.09, 8.95], "Si75": [-0.46, 9.17, 1.85], "Si76": [2.44, 9.7, 1.15], "Si77": [11.72, 6.06, 0.28], "Si80": [9.83, 8.19, 6.77], "Si81": [5.61, 1.16, 1.05], "Si82": [1.08, 10.11, 9.94], "Si84": [9.45, 3.92, 0.79], "Si86": [9.73, 11.05, 2.42], "Si87": [7.79, 6.34, 5.65], "Si88": [9.94, 1.04, 0.24], "Si90": [1.53, 4.67, 11.35], "Si91": [9.26, 11.02, 6.02], "Si93": [5.93, 7.51, 1.82], "Si95": [7.61, 5.24, 2.85], "Si96": [2.92, 2.13, 0.51], "Si97": [-0.28, 3.39, 9.03], "Si98": [0.03, 0.69, 5.04], "Si99": [1.51, 2.6, 6.57], "Si101": [4.93, 4.27, 4.01], "Si103": [-0.09, 0.83, 10.48], "Si105": [3.72, 1.72, 3.19], "Si106": [3.21, 7.12, 11.31], "I108": [9.98, 9.18, -0.63]}}, {"charge": "−1", "unpaired_electrons": 0, "carriers": "on or beside the defect", "lowest_of_the_charges_tried_at_fermi_levels": "above 5.93 eV", "formation_energy_in_r2scan_ev": 11.13, "correction_included_in_hse06_ev": 0.2, "bonds_of_the_added_I": "Si at 2.57, Si at 2.87 Å", "other_minima": [{"uncorrected_energy_over_this_in_hse06_ev": -0.42, "unpaired_electrons": 0, "carriers": "some trapped elsewhere in the film"}, {"uncorrected_energy_over_this_in_hse06_ev": 0.59, "unpaired_electrons": 2, "carriers": "some trapped elsewhere in the film"}], "unpaired_electrons_tried_in_either_method": [0, 2], "starts": {"HSE06": 3, "r²SCAN": 25}, "largest_force_ev_per_angstrom": 0.009, "relaxed_positions_of_atoms_that_moved_over_0.15_angstrom": {"O1": [6.93, 2.32, 7.29], "O5": [4.0, 10.09, 1.87], "O6": [6.71, 2.22, 0.64], "O7": [5.18, 1.22, 2.55], "O8": [8.92, 0.56, 7.02], "O11": [3.98, 3.29, 3.36], "O12": [0.5, 2.07, 5.05], "O13": [9.76, 9.91, 7.01], "O14": [0.1, 6.45, 8.45], "O15": [2.05, 10.58, 0.08], "O16": [8.3, 5.27, 6.81], "O17": [2.17, 1.24, 6.83], "O19": [3.11, 3.62, 0.25], "O21": [8.25, 4.07, -0.29], "O22": [8.68, 1.58, -1.01], "O24": [7.33, 1.04, 5.01], "O25": [2.6, 5.75, 10.72], "O26": [1.18, 5.23, 0.82], "O27": [11.05, 7.72, 6.1], "O28": [10.89, -0.12, 5.47], "O29": [2.63, 1.6, 2.05], "O31": [11.24, 6.37, 10.41], "O33": [10.55, 0.32, 10.91], "O34": [4.31, 1.31, 0.08], "O35": [9.04, 2.96, 5.86], "O39": [5.92, 11.38, 0.64], "O40": [9.25, 0.35, 1.22], "O42": [2.79, 8.14, 0.59], "O44": [10.0, 7.73, 8.46], "O45": [5.8, 10.74, 5.9], "O46": [10.44, 5.32, 0.52], "O48": [5.96, 2.51, 9.68], "O49": [2.53, 10.14, 9.28], "O55": [3.54, 0.93, 4.56], "O56": [0.56, 8.63, 9.81], "O57": [10.27, 2.72, 0.71], "O59": [1.68, 1.62, -0.37], "O60": [12.16, 6.97, 1.55], "O61": [8.17, 10.46, 5.0], "O62": [6.12, 10.74, 3.28], "O63": [8.42, 7.8, 6.3], "O64": [1.47, 9.53, 2.4], "O65": [5.14, 0.55, 8.04], "O67": [0.06, 11.16, 9.57], "O68": [-0.69, 0.38, 3.37], "O70": [11.14, 8.79, 3.39], "Si72": [6.99, 2.42, 10.89], "Si73": [2.66, 0.17, 5.71], "Si74": [11.4, 7.14, 9.04], "Si75": [0.01, 8.8, 2.64], "Si76": [2.58, 9.6, 1.27], "Si77": [11.87, 5.99, 0.33], "Si79": [5.62, 10.31, 1.82], "Si80": [9.8, 8.31, 6.95], "Si81": [5.62, 1.11, 1.0], "Si82": [1.14, 10.09, 10.1], "Si83": [6.76, 11.18, 4.68], "Si84": [9.46, 4.11, 0.81], "Si86": [9.41, 11.08, 2.21], "Si87": [7.79, 6.42, 5.77], "Si88": [9.85, 1.27, 0.08], "Si90": [1.64, 4.54, 11.2], "Si91": [9.3, 11.07, 5.99], "Si96": [2.92, 2.04, 0.51], "Si98": [0.01, 0.51, 4.8], "Si103": [-0.12, 0.8, 10.43], "Si105": [3.78, 1.71, 3.19], "I108": [10.35, 9.25, 0.21]}}], "notes_on_the_results": {"warnings": ["HSE06 often shares a hole between two O in silica, as at five of our six sites of Al there, where spin resonance finds it on one."]}}